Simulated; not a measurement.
{"formula": "LiLaMo2O8", "space_group": "I-4", "property": "spin–orbit splittings at the band edges", "method": {"name": "r²SCAN with spin–orbit coupling", "program": "dft", "known_error": "In our tests on 11 semiconductors with no atom heavier than tellurium, r²SCAN's split-off energies were typically 5% under the measured ones (in Carrier and Wei, arXiv:cond-mat/0403409), while its gaps are usually too narrow, and its spin splittings have had only one test against measurement (Sakano et al., arXiv:1205.3005)."}, "notes": ["The bands, and so the gap, were made self-consistent with spin–orbit coupling, with no atom moved.", "Coordinates of k are in the reciprocal axes of the conventional cell.", "The remaining notes are on the crystal's structure and ground state.", "In a wide-gap oxide of Ti, V, Nb, Ta, Mo or W, the gap in r²SCAN is typically 0 to 15% below the measured edge of absorption, by our tests."], "caution": "The crystal's structure or ground state is in some doubt; see the notes after the results.", "values": {"r²SCAN_gap_without_the_coupling_eV": 3.94, "r²SCAN_gap_with_the_coupling_eV": 3.93, "valence_top_at": "Γ", "conduction_bottom_at": "zone-boundary point k = (0, 0, 1)", "valence_spin_splitting_meV": 0, "valence_spin_splitting_coefficient_α_eV_Å": "under 0.05", "conduction_spin_splitting_meV": 0, "conduction_spin_splitting_coefficient_α_eV_Å": "under 0.05"}, "structure": {"cell": {"a": 5.305, "c": 11.429}, "sites": [["Li", "2a", 0, 0, 0], ["La", "2c", 0, 0.5, 0.25], ["Mo", "2b", 0, 0, 0.5], ["Mo", "2d", 0, 0.5, 0.75], ["O", "8g", 0.1437, 0.258, 0.8345], ["O", "8g", 0.1489, 0.7648, 0.4141]], "relaxed_in": "r²SCAN", "starting_structure": "a calculated one from the Alexandria database"}, "ground_state": {"method": "r²SCAN", "program": "dft", "energy_above_hull_meV_per_atom": 14, "magnetic_order": "none"}, "notes_on_the_results": {"notes": ["Without the coupling, neither edge is a threefold level that lies clear of the other bands, so no split-off energy is given.", "Spins at the valence edge: the band's two branches lie within 1 meV of each other. Near Γ they have no splitting that is linear in k, or one with a coefficient under 0.05 eV Å.", "Spins at the conduction edge: the band's two branches lie within 1 meV of each other. Near the zone-boundary point k = (0, 0, 1) they have no splitting that is linear in k, or one with a coefficient under 0.05 eV Å. The fit gives about 0.008, which is too small to be resolved here.", "The remaining notes are on the crystal's structure and ground state.", "Another structure of this formula, one from the Materials Project in space group Pbca, lies 14 meV per atom below the crystal."]}, "run_times": {"this_property": ["r²SCAN+SOC single point with band energies (12 atoms, 75 k-points, with a search for the band edges over many further k-points): 15 s on 16 vCPUs (AMD EPYC)."]}}